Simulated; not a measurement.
{"conductor": "Au (fcc)", "boundary": "Σ3 (55-1)/(117)[1-10] asymmetric tilt boundary", "disorientation_deg": 60.0, "series": ["The resistance of grain boundaries in Au (fcc): the misorientation of the (111) twin, on other planes through [1-10]", "The resistance of the Σ3 (55-1)/(117)[1-10] asymmetric tilt boundary in cubic conductors"], "method": "Landauer transmission at zero bias between two semi-infinite perfect crystals, from plane-wave PAW DFT in our DFT code, in r²SCAN, PBEsol, LAK (the meta-GGA of Lebeda, Aschebrock and Kümmel) and PBEsol+SOC (with spin–orbit coupling), all on one structure. The junction's potential comes from a slab of 85 atoms, with about 15 Å or more of each crystal, k-points that span 38 Å or more, a Gaussian smearing of 0.1 eV and no search for lower electronic states. Each crystal's potential comes from a bulk run of its own. The plane waves fade out smoothly around 420 eV in r²SCAN, 330 eV in PBEsol, 570 eV in LAK and 330 eV in PBEsol+SOC. The conductance per area, G, is averaged over the electrons' energies at 300 K, with the atoms at rest, and is summed over 2,720 inequivalent k-points in r²SCAN, which the program refined. With G₁ and G₂ the perfect crystals' ballistic conductances, the specific resistance is 1/G − (1/G₁ + 1/G₂)/2, a formula that takes the arriving electrons' directions to be randomised. 1 fΩ m² is 10⁻¹⁵ Ω m². In r²SCAN, PBEsol, LAK and PBEsol+SOC we left out the program's second self-consistent run, at 300 K and on refined k-points.", "structure_found_by": "The clean boundary is flat, ordered and at 0 K. 3,023 trials on interatomic potentials, ranked by the learned potential PET-MAD, proposed its forms. r²SCAN relaxed the best in a periodic bicrystal, whose boundaries are about 13 Å apart, and this is the lowest that ended soundly, or the simplest that ties with it. It was then set between two perfect crystals at r²SCAN's lattice, which were held at the offset of that bicrystal's grains, and r²SCAN relaxed the 19 Å between them again, in a slab with about 7 Å or more of each.", "tests": "On 15 ordered grain boundaries in 11 conductors, 25 Å of each crystal in the slab changed the resistance by at most 0.5%. Relaxing a region about 10 Å thicker around each of those boundaries changed its resistance by at most 2%. As a second code, SIESTA with TBtrans repeated 200 of our smaller ordered boundaries in PBEsol, on the same structures and by the same formula. Of those, 95 had a guest, and 183 were drawn at random. It gave no result on 2 more. Our DFT code's whole resistance differed from SIESTA's by a median 1.3%, and by at most 20%.", "lab_check": "This method missed its lab check. As a share of what measured polycrystals show for each boundary crossed, which is itself uncertain by up to twofold, the median resistance of clean coincidence boundaries was about 90% in Al, 20% in Cu and 20% in Ni. Against less certain measurements it was about 50% in Au and 80% in Mo. Aluminium's coherent twin resisted 9 times as much as in its one measurement, in each of two programs. Earlier studies by this method missed too, as real boundaries in bulk metals resisted more than the calculated ones.", "results": {"r²SCAN": {"specific_resistance_fOhm_m2": 0.17, "conductance_per_fOhm_m2": 0.7703, "perfect_crystal's_ballistic_conductance_per_fOhm_m2": {"lower grain": 0.898, "upper grain": 0.876}, "percent_of_channels_reflected": {"lower grain": 14.2, "upper grain": 12.0}, "percent_that_must_reflect_for_want_of_a_channel_at_the_same_wavevector_of_this_cell": {"lower grain": 5.0, "upper grain": 3.0}, "program's_estimate_of_the_k_sum's_error_in_the_conductance_percent": 0.2}, "PBEsol": {"specific_resistance_fOhm_m2": 0.177, "conductance_per_fOhm_m2": 0.7656, "perfect_crystal's_ballistic_conductance_per_fOhm_m2": {"lower grain": 0.896, "upper grain": 0.875}, "percent_of_channels_reflected": {"lower grain": 14.5, "upper grain": 12.5}, "percent_that_must_reflect_for_want_of_a_channel_at_the_same_wavevector_of_this_cell": {"lower grain": 5.0, "upper grain": 3.0}, "program's_estimate_of_the_k_sum's_error_in_the_conductance_percent": 0.2}, "LAK": {"specific_resistance_fOhm_m2": 0.162, "conductance_per_fOhm_m2": 0.7767, "perfect_crystal's_ballistic_conductance_per_fOhm_m2": {"lower grain": 0.901, "upper grain": 0.876}, "percent_of_channels_reflected": {"lower grain": 13.8, "upper grain": 11.3}, "percent_that_must_reflect_for_want_of_a_channel_at_the_same_wavevector_of_this_cell": {"lower grain": 5.0, "upper grain": 3.0}, "program's_estimate_of_the_k_sum's_error_in_the_conductance_percent": 0.2}, "PBEsol+SOC": {"specific_resistance_fOhm_m2": 0.191, "conductance_per_fOhm_m2": 0.7565, "perfect_crystal's_ballistic_conductance_per_fOhm_m2": {"lower grain": 0.894, "upper grain": 0.875}, "percent_of_channels_reflected": {"lower grain": 15.3, "upper grain": 13.6}, "percent_that_must_reflect_for_want_of_a_channel_at_the_same_wavevector_of_this_cell": {"lower grain": 5.0, "upper grain": 3.0}, "program's_estimate_of_the_k_sum's_error_in_the_conductance_percent": 0.3}}, "range_across_methods_as_percent_of_their_mean": 16.8, "resistivity_that_one_such_boundary_across_a_line_every_10_nm_would_add_uOhm_cm": {"r²SCAN": 1.7, "PBEsol": 1.77, "LAK": 1.62, "PBEsol+SOC": 1.91}, "copper_calculated_likewise": {"boundary": "Σ3 (55-1)/(117)[1-10] asymmetric tilt boundary", "specific_resistance_fOhm_m2": {"r²SCAN": 0.105, "PBEsol": 0.105, "LAK": 0.108}, "this_boundary's_over_that": {"r²SCAN": 1.6, "PBEsol": 1.7, "LAK": 1.5}}, "the_boundary": {"about": "In r²SCAN, for the clean boundary in the periodic bicrystal. A bond joins atoms within 3.52 Å. An atom is disturbed if its neighbours lie, as a root mean square, over a tenth of the shortest bond from their places in either grain. So small an energy is sensitive to the k-points. ", "lattice_constants_A": [4.124, 4.124, 4.124], "energy_J_m2": 0.226, "excess_volume_A3_per_A2": 0.2, "repeat's_area_A2": 30.4, "the_boundary's_plane_is": "no mirror or glide plane", "disturbed_atoms_per_nm2": 26.3, "net_bonds_missing_per_nm2": 13.2, "shortest_distances_A": {"bicrystal": {"Au–Au": 2.8}, "bulk": {"Au–Au": 2.92}}}, "its_electrons": {"method": "r²SCAN", "percent_reflected_at_0.15_eV_below_the_Fermi_level_at_it_and_0.15_eV_above": [12, 13, 14], "least_and_most_Bader_charge_e": {"between_the_crystals": {"Au": [-0.02, 0.01]}, "in_the_lower_crystal": {"Au": 0.0}}}, "structure": {"repeat_in_the_plane_A": [[2.9164, 0.0, 0.0], [-1.4582, 10.4138, 0.0]], "lower_crystal": {"fills_the_heights_below_A": 4.043, "vectors_A": [[-2.9164, 0.0, 0.0], [-1.4582, -10.4138, 0.0], [0.0, 4.0838, 0.5775]], "atoms_A": [["Au", 0.729, 3.165, 6.641]]}, "atoms_between_A": [["Au", 0.728, 7.653, 4.337], ["Au", 2.186, 1.32, 4.903], ["Au", -0.731, 5.413, 5.487], ["Au", -0.733, 9.482, 6.067], ["Au", 0.726, 3.147, 6.637], ["Au", 0.724, 7.264, 7.244], ["Au", 2.181, 0.877, 7.795], ["Au", 2.182, 5.011, 8.343], ["Au", -0.738, 9.082, 9.02], ["Au", 0.721, 2.696, 9.483], ["Au", 0.72, 6.906, 10.131], ["Au", 2.174, 0.387, 10.769], ["Au", 2.176, 4.593, 11.147], ["Au", -0.744, 8.823, 12.218], ["Au", 0.713, 2.258, 12.294], ["Au", 0.715, 6.437, 12.896], ["Au", 2.169, 4.054, 13.946], ["Au", 2.17, 0.972, 14.341], ["Au", 0.712, 8.595, 14.753], ["Au", 0.708, 5.807, 15.634], ["Au", 0.709, 2.861, 16.131], ["Au", 0.71, -0.005, 16.595], ["Au", -0.751, 7.64, 17.211], ["Au", 2.164, 4.708, 17.88], ["Au", 2.165, 1.832, 18.399], ["Au", 0.706, 9.428, 18.951], ["Au", 0.704, 6.574, 19.543], ["Au", 0.704, 3.689, 20.154], ["Au", 0.704, 0.834, 20.711], ["Au", -0.755, 8.399, 21.273], ["Au", -0.757, 5.545, 21.863], ["Au", 2.16, 2.675, 22.446], ["Au", 0.702, 10.23, 23.016]], "upper_crystal": {"fills_the_heights_above_A": 23.303, "vectors_A": [[2.9164, 0.0, 0.0], [-1.4582, 10.4138, 0.0], [0.0, -2.8587, 0.5775]], "atoms_A": [["Au", 3.616, 3.706, 20.127]]}}, "run_times": ["r²SCAN relaxation between two leads, in our DFT code (57 atoms): 162 s on 32 vCPUs (AMD EPYC 9755).", "r²SCAN transmission in our DFT code (85 atoms): 217 s on one H100.", "PBEsol transmission in our DFT code (85 atoms): 204 s on one H100.", "LAK transmission in our DFT code (85 atoms): 202 s on one H100.", "PBEsol+SOC transmission in our DFT code (85 atoms): 1,115 s on one H100."]}